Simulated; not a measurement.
{"formula": "Ta3Sb", "space_group": "Pm-3n", "property": "surface energy and work function", "of": {"face": "(2 1 1)", "termination": "Ta, with TaSb at 0.54 Å beneath it as cut"}, "method": {"name": "r²SCAN on a slab", "program": "dft", "known_error": "In our r²SCAN tests, work functions were 0.2 eV too low on average and up to 0.7 (37 faces of 16 crystals), and five elements' mean surface energies within 21% of measurement; compounds' are untested."}, "notes": ["The surface stress is rough: in our test on one face of a metal, it went from 0.8 to 1.9 N/m with the mesh and the thickness.", "The cut breaks 29.4 Ta–Ta (2.63 to 3.23 Å) and 23.5 Ta–Sb (2.95 Å) bonds per nm², for the two new faces together.", "The slab is bare and stoichiometric. A learned potential (PET-OMat) chose its cut and starting positions, from which r²SCAN relaxed it. A reconstruction may have been missed, and no other thickness was tried.", "The values leave out spin–orbit coupling."], "structure": {"cell": {"a": 5.27}, "sites": [["Ta", "6c", 0.25, 0, 0.5], ["Sb", "2a", 0, 0, 0]], "relaxed_in": "r²SCAN", "starting_structure": "a measured one from the Crystallography Open Database", "slab": {"atoms": 40, "thickness_A": 10.8, "surface_cell": {"a": 7.45, "b": 9.13, "gamma": 90.0}}}, "values": {"surface_energy_J_per_m2": 2.06, "work_function_eV": 3.82, "tensile_surface_stress_averaged_over_directions_N_per_m": 1.9, "outer_atoms_move_out_from_slab_middle_A": {"Ta": -0.27}}, "ground_state": {"method": "r²SCAN", "program": "dft", "energy_above_hull_meV_per_atom": 0, "magnetic_order": "none"}, "run_times": {"this_property": ["The learned potential PET-OMat, first guess at the structure, which DFT may not use (8 atoms): 8 s on 4 vCPUs (AMD EPYC).", "The learned potential PET-OMat, screening and relaxations of candidate slabs, 3 runs (at most 112 atoms): from 52 s (1 face) to 1.9 min (8 faces) on 16 vCPUs, summing to 3.9 min.", "r²SCAN relaxation in a fixed cell, 5 runs (cell with vacuum): from 31 s (24 atoms, 35 k-points, 6 steps) to 1.9 min (40 atoms, 20 k-points, 7 steps) on 16 vCPUs, summing to 4.7 min.", "r²SCAN single point (40 atoms, 48 k-points, cell with vacuum): 4 s on one H100 GPU.", "r²SCAN single point, 4 runs: from 22 s (8 atoms, 1,573 k-points) to 2.0 min (8 atoms, 1,488 k-points) on 4 vCPUs, summing to 3.9 min.", "r²SCAN single point, 4 runs (cell with vacuum): from 32 s (24 atoms, 88 k-points) to 55 s (48 atoms, 64 k-points) on 16 vCPUs (AMD EPYC), summing to 2.9 min.", "Together these used 3.3 vCPU-hours and 4 s of an H100.", "These runs were for 5 cuts of its faces together."]}}